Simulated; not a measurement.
{"formula": "WC", "space_group": "P-6m2", "property": "sound speeds, the Debye temperature, and rough estimates of the thermal conductivity", "method": {"name": "Christoffel's equation for sound, starting from the crystal as relaxed in optB86b-vdW", "program": "VASP 6.6.1", "run_in": "optB86b-vdW", "by_quantity": ["Debye temperature, longitudinal speed of sound, transverse speed of sound: optB86b-vdW, from the elastic constants"], "in_general": "The elastic constants, from strained cells in the ground state's own method, give the speeds and the Debye temperature. Cahill's model gives the conductivity of a glass, and Slack's formula a rough one for the crystal, with no scattering calculated and the anharmonicity guessed from Poisson's ratio. In our test on 51 measured crystals, with r²SCAN's elastic constants, Slack's was typically off by a factor of 2.6, either way. The ground state's own program gives the stresses. Our own scripts fit the elastic constants to them, and apply the published formulas."}, "structure": {"cell": {"a": 2.912, "c": 2.842}, "sites": [["W", "1a", 0, 0, 0], ["C", "1d", "1/3", "2/3", 0.5]], "relaxed_in": "optB86b-vdW", "starting_structure": "a measured one from the Crystallography Open Database"}, "values": {"longitudinal_sound_speed_of_a_polycrystal_in_km/s": 7.06, "shear_sound_speed_of_a_polycrystal_in_km/s": 4.29, "Debye_mean_of_the_sound_speeds_in_km/s": 4.72, "highest_sound_speed_in_any_direction_in_km/s": 7.84, "lowest_sound_speed_in_any_direction_in_km/s": 3.9, "acoustic_impedance_of_a_polycrystal_in_MRayl": 110.1, "Debye_temperature_from_the_elastic_constants_in_K": 643, "least_lattice_thermal_conductivity_at_300_K_by_Cahill's_model_in_W/(m_K)": 1.42, "lattice_thermal_conductivity_at_300_K_by_Slack's_formula_in_W/(m_K)": null}, "notes_on_the_results": {"notes": ["Sound, from the elastic constants by VASP's optB86b-vdW: in a polycrystal 7.06 km/s lengthwise and 4.29 in shear, from a bulk modulus of 396 GPa, a shear modulus of 286 GPa and a density of 15.58 g/cm³. Its acoustic impedance is 110.1 MRayl.", "The three waves' speeds in km/s are 6.77, 4.45 and 3.90 along a; 7.84, 4.45 and 4.45 along c. Over all directions they range from 3.90 to 7.84.", "Debye temperature: 643 K, from a mean speed of 4.72 km/s, which is over the single crystal's directions and weights the slowest waves most.", "Cahill's model gives 1.42 W/(m K) at 300 K for the conductivity that its lattice would have as a glass, which is roughly the least that it could have.", "In optB86b-vdW it is a metal, whose electrons carry and scatter heat, so Slack's estimate is left out."]}, "run_times": {"this_calculation": ["The learned potential PET-OMat, finite-difference Hessian to precondition DFT's relaxation, 4 runs (2 atoms): 1 to 9 s each on 4 vCPUs (Intel Xeon), summing to 20 s.", "VASP, optB86b-vdW relaxation in a fixed cell for the elastic constants, 4 runs (2 atoms, 22,736 k-points): from 51 s (1 step) to 18 min (2 steps) on 16 vCPUs, summing to 33 min.", "Together these used 8.7 vCPU-hours."]}}